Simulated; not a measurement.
{"formula": "Y2SnTe", "space_group": "I4_1/amd", "property": "optical response and colour of a metal", "method": {"name": "r²SCAN+rVV10", "program": "dft", "known_error": "In our tests on 21 metals, its reflectance near 633 nm missed the measured one by 4 percentage points in the median, but by 19 to 28 in copper, TiN and AuAl₂, and in an earlier test by 38 in VN."}, "notes": ["The spectrum is that of independent particles, without local fields or spin–orbit coupling. The free electrons' damping isn't calculated, but taken as 0.1 eV. The transitions between bands are smeared by 0.1 eV, and their lifetimes, which would smooth peaks and dips, are left out.", "A reflectance is a flat surface's at normal incidence, and the colour is that of its mirror reflection in daylight. They and ε are means over polarisations. The film is free-standing and has that mean ε, and the sunlight is AM1.5G. The sphere is far smaller than the wavelength, and a value for a range is a mean over photon energy.", "The lowest plasmon is taken as the first energy at which ε₁ rises through zero with an ε₂ under 2, or under 5 if that zero is sharp. The strongest peak of energy loss can lie far higher. Over 8 eV ε₁ often grazes zero, so the plasmon can be many eV wide, and another zero could have counted. Its energy hasn't been tested against measurement."], "structure": {"origin_choice": 2, "cell": {"a": 6.178, "c": 12.425}, "sites": [["Y", "8e", 0, 0.25, 0.1199], ["Sn", "4a", 0, 0.75, 0.125], ["Te", "4b", 0, 0.25, 0.375]], "relaxed_in": "r²SCAN+rVV10", "starting_structure": "a calculated one from the Alexandria database"}, "values": {"unscreened_plasma_energy_of_free_electrons_eV": 1.99, "polarisation_of_plasmon_and_onset": "none, as they are those of the mean ε", "lowest_plasmon_eV": 14.87, "interband_onset_eV": null, "reflectance_percent": {"450 nm": 37, "550 nm": 39, "633 nm": 39, "650 nm": 39}, "permittivity_at_633_nm": {"ε1": 5.7, "ε2": 12}, "interband_ε2": {"0.5 eV": 15, "0.75 eV": 17, "1 eV": 17, "1.25 eV": 15, "1.5 eV": 14, "2 eV": 12, "3 eV": 9.9, "5 eV": 7.7}, "colour_CIELAB": {"L*": 68, "a*": 0, "b*": 2, "C*": 2}, "sunlight_absorbed_by_an_opaque_piece_percent": 58, "daylight_through_a_10_nm_film_percent": 37, "width_of_hyperbolic_range_eV": 0.0, "absorption_of_a_small_sphere_in_water_um2_per_um3": {"400 to 700 nm": 15, "700 to 1350 nm": 6.4}, "mean_interband_ε2_from_800_to_2500_nm": 16}, "ground_state": {"method": "r²SCAN+rVV10", "program": "dft", "energy_above_hull_meV_per_atom": 0, "magnetic_order": "none"}, "notes_on_the_results": {"notes": ["The free electrons' plasma energy is 1.99 eV (1.9 across c and 2.1 along c). The mean ε₁ first rises through zero at 0.42 eV, but with an ε₂ of 20 that is too damped to count as a plasmon. The lowest zero that is sharp, or has little loss, is the plasmon at 14.87 eV.", "The mean ε₂ of the transitions between bands is already over 1 at 0.3 eV, the lowest energy that is looked at, so no onset is given. A clear window, in which it stays under 1 just above the plasmon, is looked for only where the plasmon lies under 5 eV.", "The absorption of a small sphere of it in water has no strong, clear peak between 0.5 and 5 eV, but rises to 54 μm² per μm³ by 5 eV. The sphere's plasmon needs ε₁ near −3.5 and a small ε₂.", "From 5.18 eV to 5.46 eV, ε₁ is negative for one polarisation and positive for another, and that is the widest of several such stretches. But to count as hyperbolic it has to be larger in size than ε₂ in both, and no such range is 0.05 eV wide. Within that stretch it comes nearest at 5.36 eV, where ε is 0.33 + 7.0i across c and −0.28 + 7.1i along c."]}, "run_times": {"this_property": ["r²SCAN+rVV10 single point with independent-particle optics (8 atoms, 245 k-points, 85 empty bands, k·p interpolation between the k-points): 29 min on 4 vCPUs (AMD EPYC)."]}}